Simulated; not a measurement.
{"property": "core-level binding energies and their shifts (XPS)", "surface": "hydroxylated monoclinic HfO₂(-111), with 2.3 terminal OH and 2.3 bridging OH per nm²", "species": "AlMe3 (trimethylaluminium), adsorbed whole. 2 of its C are each bonded to 1 Hf of the surface; its Al is bonded to 2 O of the surface; 2 of its H are each bonded to 1 Hf of the surface.", "structure_from": "r²SCAN+rVV10 in our DFT code relaxed it, after a search with a learned potential. It's the lowest structure found in which the adsorbate stays whole, and its reactions, which may lead lower, weren't searched for. In that functional it lies at -2.17 eV from the clean slab and the free adsorbate.", "series": ["Core levels after adsorption of the methylaluminium chlorides on hydroxylated monoclinic HfO₂(-111), with 2.3 terminal OH and 2.3 bridging OH per nm², changing the number of Cl", "Core levels after adsorption of compounds of Al on hydroxylated monoclinic HfO₂(-111), with 2.3 terminal OH and 2.3 bridging OH per nm², changing the ligands", "Core levels after adsorption of the compounds MMe3 on hydroxylated monoclinic HfO₂(-111), with 2.3 terminal OH and 2.3 bridging OH per nm², changing the central atom M", "Core levels after adsorption of AlMe3 on hydroxylated crystalline oxides, changing the oxide", "Core levels after adsorption of AlMe3 on hydroxylated HfO₂, changing its form and face", "Core levels after adsorption of AlMe3 on the metals, nitrides and oxides that meet in selective deposition, changing the surface", "Core levels after adsorption of AlMe3 on monoclinic HfO₂(-111), changing how the surface is ended"], "slab": "The slab was cut from the bulk crystal, with 3 trilayers, of which the lowest is held. Water was split on it, at places that were sought with the learned potential PET-MAD and ranked in r²SCAN+rVV10. Its back has the same ending, which is held too. Here its cell has 21 H, 78 O, 36 Hf, Al and 3 C in all, on 1.31 nm², which makes 0.76 of the added species per nm². A terminal OH can lean over to bridge two Hf at almost no change of energy, so an adsorbate can move it. On the like face of ZrO₂ every OH is bridging.", "definition": "A binding energy is the energy that takes one electron out of that atom's core shell, with the other electrons relaxed and the nuclei held, as in the main line of an X-ray photoelectron spectrum (XPS). It counts from the clean face's vacuum level, with the substrate's own lines held where they are on the clean face, as spectra are aligned in practice. A measured spectrum counts from the sample's Fermi level, and so lies several eV lower, so it's the distances between the lines here, the substrate's included, that compare with one. A shift is this line less the other, so that a positive one is a higher binding energy. Its initial-state part is the change in the depth of the shell's Kohn–Sham level without a hole, and its final-state part is the rest, which is negative where the hole is better screened. Satellites, multiplets and vibrations are left out.", "method": "Plane-wave PAW DFT in VASP 6.6.1, in r²SCAN, HSE06 and PBEsol, all on that one structure, with a cutoff of 450 eV, real-space projectors, Gaussian smearing of 0.05 eV, the Γ point, and the Coulomb kernel cut off across the vacuum. The PAW files are H, O, Hf_sv_GW, Al_GW and C. Each energy is the difference of two self-consistent total energies, with and without the hole (ΔSCF). The hole is spherical and has no spin, and the rest of the core is frozen. The runs have no spin. The electron leaves the slab. Our own classical correction turns the thin slab, with a hole in every cell, into a thick solid with one hole. It treats the hole as a charge in a layered dielectric (after Komsa and Pasquarello, Phys. Rev. Lett. 110, 095505, 2013), whose permittivity is the slab's own answer to a field in r²SCAN. With a hole the bands' fillings are held, with few or no empty bands, so VASP's warnings of too few bands and of their order are expected. The energy is minimised until a step gains under 3 meV, or for at most 16 steps (twice, if those still gain over 30), in PBEsol from the ground state's orbitals, and then in each other functional from the last one's. That aims at the state which grows out of the ground state, though where the hole pulls an empty level down, electrons can drift into it. Charges are Bader's, from critic2, and count the hole's own. They're only a rough guide to a shift, since a hole makes its atom's basin swell, and the border between two atoms of one element moves easily. So a species' gain of Bader electrons overstates what the hole draws from the slab, most of all where its atom is bonded to the surface. A bond here is a distance within about 0.4 Å of the sum of two covalent radii.", "scale": "The calculation gives only differences, so each functional is made to match one measured line of each element, which no shift depends on: Al 2p3/2 at 72.7 eV from the Fermi level in aluminium (as given by Preobrajenski et al., 2021), with HSE06 made to match r²SCAN on AlCl3 gas instead; C 1s at 290.84 eV in CH4 gas (as given by Wang and Chong, 2025); Hf 4f7/2 at 14.2 eV from the Fermi level in hafnium (as given by the X-Ray Data Booklet), with HSE06 made to match r²SCAN on HfCl4 gas instead; O 1s at 539.9 eV in H2O gas (as given by Ozaki et al., 2016). ", "known_errors": "Our lab check was on OH, water and small molecules on oxides, half of them on TiO₂. r²SCAN missed 14 measured shifts between two lines of one element in one sample by 0.30 eV on average, or 11% of their mean size (HSE06 by 0.31 eV and PBEsol by 0.29 eV), and by 1.1 at most, and had the right sign in 14 of the 14 of 0.2 eV or more. It missed 4 distances between lines of unlike elements by 0.34 eV on average, or 0.16% (HSE06 by 0.26 eV and PBEsol by 0.53 eV), and by 0.5 at most. That met our own marks. It had no case like this one, with such a species on this sort of substrate, so these values' errors may be larger. A transition metal's own line in a compound is less sure: r²SCAN missed 6 measured shifts of Ti, Cr, Fe and Co between gases by 0.45 eV on average, or 18% (HSE06 by 0.30 eV). The scale of Al and Hf is set in a metallic crystal, and carries over to other materials less well. On such scales r²SCAN's binding energies of gases were off from measurements by -0.1 to +0.1 eV for Sn, -1.2 to -0.3 eV for Ti, -1.1 to -0.3 eV for Cr, +0.3 to +0.4 eV for Fe and +0.2 to +0.9 eV for Co (at most 0.3%), and no other element was tested. A distance between such a line and another element's has that error too, and shifts between like compounds should be surer. On the molecules by which we chose the PAW files, r²SCAN's shifts differed on average from those of all-electron PySCF, whose whole core relaxes, by 0.15 eV for Al (6%; 6 molecules; 0.09 eV in the final-state part alone), 0.05 eV for C (1%; 10 molecules; 0.03 eV in the final-state part alone), 0.04 eV for Hf (2%; 3 molecules; 0.25 eV in the final-state part alone) and 0.03 eV for O (2%; 8 molecules; 0.05 eV in the final-state part alone). In tests on a few insulators and semiconductors, a line moved by 0.03 eV on average and 0.16 at most with the holes twice as far apart, at the same coverage (21 holes, in PBEsol); by 0.03 eV on average and 0.10 at most with a thicker slab (9 holes, in PBEsol); by 0.01 eV on average and 0.08 at most with a finer k-mesh (15 holes, in PBEsol); by 0.03 eV on average and 0.13 at most with a cutoff of 600 eV and exact projectors (9 holes, in r²SCAN). Between our thin slabs of one compound, the distance of the substrate's own lines from each other varies by up to about 0.4 eV (0.7 in SrTiO₃). No shift of a surface species from a free molecule was checked against measurements, and such a one also has the error of the face's vacuum level. The lines are for this coverage, and include the field of the species in the other cells. In three PBEsol tests outside metals, a quarter of the coverage moved a line by 0.14 to 0.37 eV, or 14 to 27% of the species' change to the vacuum level. A line also depends on its structure: bonds 0.02 Å shorter moved one molecule's Hf 4f by 0.22 eV.", "substrate": {"about": "Its own lines are of a hole on one atom near the clean slab's middle, which is only 5 Å under its outermost atoms, moved by their initial-state shifts to the mean of that element's atoms there.", "binding_energy_eV": {"Hf 4f7/2": {"r²SCAN": 21.33, "HSE06": 21.31, "PBEsol": 20.97}, "O 1s": {"r²SCAN": 535.2, "HSE06": 535.2, "PBEsol": 535.35}}, "standard_deviation_of_those_atoms'_levels_in_r²SCAN_eV": {"Hf": 0.05, "O": 0.21}, "electronic_permittivity_in_the_slab's_middle_in_r²SCAN": 4.5, "change_of_the_vacuum_level_from_the_clean_face's_in_r²SCAN_eV": 0.16}, "lines": [{"line": "Al 2p3/2", "atom": "Al1", "which_is": "Al in AlMe3, bonded to 3 C, and to 2 O of the surface", "atoms_like_it_with_itself": 1, "bond_lengths_ang": {"C": [2.0, 2.08, 2.19], "surface O": [1.89, 1.94]}, "height_over_the_clean_face's_outermost_heavy_atom_ang": 0.6, "binding_energy_eV": {"r²SCAN": 78.25, "HSE06": 78.22, "PBEsol": 78.09}, "shifts": [{"from": "free AlMe3's Al bonded to 3 C", "eV": {"r²SCAN": -1.09, "HSE06": -1.08, "PBEsol": -1.23}, "initial-state_part_in_r²SCAN_eV": 0.46, "final-state_part_in_r²SCAN_eV": -1.55}], "in_r²SCAN": {"bader_charge_without_and_with_the_hole_e": [2.39, 2.52], "species'_gain_of_bader_electrons_with_the_hole": 0.3, "correction_for_the_hole's_images_already_included_eV": 2.65}}, {"line": "C 1s", "atom": "C2", "which_is": "C in AlMe3, bonded to 3 H and Al, and to Hf of the surface", "atoms_like_it_with_itself": 2, "bond_lengths_ang": {"H": [1.09, 1.1, 1.1], "Al": [2.08], "surface Hf": [2.56]}, "height_over_the_clean_face's_outermost_heavy_atom_ang": 0.7, "binding_energy_eV": {"r²SCAN": 288.13, "HSE06": 288.18, "PBEsol": 288.22}, "shifts": [{"from": "free AlMe3's C bonded to 3 H and Al", "eV": {"r²SCAN": -1.32, "HSE06": -1.3, "PBEsol": -1.33}, "initial-state_part_in_r²SCAN_eV": 0.18, "final-state_part_in_r²SCAN_eV": -1.5}], "in_r²SCAN": {"bader_charge_without_and_with_the_hole_e": [-0.76, -1.37], "species'_gain_of_bader_electrons_with_the_hole": 0.19, "range_of_the_like_atoms'_initial-state_shifts_from_this_one_eV": [0.0, 0.28], "correction_for_the_hole's_images_already_included_eV": 2.63}}, {"line": "C 1s", "atom": "C3", "which_is": "C in AlMe3, bonded to 3 H and Al", "atoms_like_it_with_itself": 1, "bond_lengths_ang": {"H": [1.1, 1.1, 1.1], "Al": [2.0]}, "height_over_the_clean_face's_outermost_heavy_atom_ang": 2.5, "binding_energy_eV": {"r²SCAN": 287.7, "HSE06": 287.75, "PBEsol": 287.84}, "shifts": [{"from": "free AlMe3's C bonded to 3 H and Al", "eV": {"r²SCAN": -1.76, "HSE06": -1.73, "PBEsol": -1.71}, "initial-state_part_in_r²SCAN_eV": -0.7, "final-state_part_in_r²SCAN_eV": -1.06}], "in_r²SCAN": {"bader_charge_without_and_with_the_hole_e": [-0.6, -1.3], "species'_gain_of_bader_electrons_with_the_hole": 0.15, "correction_for_the_hole's_images_already_included_eV": 2.94}}, {"line": "Hf 4f7/2", "atom": "Hf4", "which_is": "surface Hf bonded to 6 O and H, and to C of the species", "atoms_like_it_with_itself": 2, "bond_lengths_ang": {"O": [2.04, 2.1, 2.17, 2.17, 2.21, 2.21], "H": [2.27], "species C": [2.42]}, "height_over_the_clean_face's_outermost_heavy_atom_ang": -1.5, "binding_energy_eV": {"r²SCAN": 21.35, "HSE06": 21.34, "PBEsol": 20.98}, "shifts": [{"from": "the substrate's own line", "eV": {"r²SCAN": 0.02, "HSE06": 0.03, "PBEsol": 0.01}, "initial-state_part_in_r²SCAN_eV": -0.02, "final-state_part_in_r²SCAN_eV": 0.04}], "in_r²SCAN": {"bader_charge_without_and_with_the_hole_e": [2.63, 2.73], "range_of_the_like_atoms'_initial-state_shifts_from_this_one_eV": [0.0, 0.14], "correction_for_the_hole's_images_already_included_eV": 2.39}}, {"line": "O 1s", "atom": "O5", "which_is": "surface O bonded to 3 Hf, and to Al of the species", "atoms_like_it_with_itself": 1, "bond_lengths_ang": {"Hf": [2.2, 2.21, 2.21], "species Al": [1.94]}, "height_over_the_clean_face's_outermost_heavy_atom_ang": -1.3, "binding_energy_eV": {"r²SCAN": 535.25, "HSE06": 535.24, "PBEsol": 535.36}, "shifts": [{"from": "the substrate's own line", "eV": {"r²SCAN": 0.05, "HSE06": 0.05, "PBEsol": 0.02}, "initial-state_part_in_r²SCAN_eV": -0.18, "final-state_part_in_r²SCAN_eV": 0.23}], "in_r²SCAN": {"bader_charge_without_and_with_the_hole_e": [-1.46, -0.88], "correction_for_the_hole's_images_already_included_eV": 2.4}}, {"line": "O 1s", "atom": "O6", "which_is": "surface O bonded to H and Hf, and to Al of the species", "atoms_like_it_with_itself": 1, "bond_lengths_ang": {"H": [0.96], "Hf": [2.13], "species Al": [1.89]}, "hydrogen_bonds": ["accepted from O, 2.18 Å from the H"], "height_over_the_clean_face's_outermost_heavy_atom_ang": 0.0, "binding_energy_eV": {"r²SCAN": 537.36, "HSE06": 537.32, "PBEsol": 537.33}, "shifts": [{"from": "the substrate's own line", "eV": {"r²SCAN": 2.15, "HSE06": 2.12, "PBEsol": 1.99}, "initial-state_part_in_r²SCAN_eV": 0.86, "final-state_part_in_r²SCAN_eV": 1.29}], "in_r²SCAN": {"bader_charge_without_and_with_the_hole_e": [-1.4, -0.84], "correction_for_the_hole's_images_already_included_eV": 2.55}}], "agreement_of_the_functionals": {"shifts_whose_sign_they_agree_on": 4, "shifts_whose_sign_they_disagree_on": 0, "other_shifts_within_0.1_eV_of_zero_in_one_or_more": 2, "their_mean_span": "0.07 eV, or 7% of the shifts' mean size"}, "clean_face's_top_atoms'_binding_energies_in_r²SCAN_eV": ["O bonded to H and Hf, 0.0 Å deep: 535.96", "Hf bonded to 7 O, 1.9 Å deep: 21.28", "Hf bonded to 7 O, 2.2 Å deep: 21.59", "O bonded to H and 2 Hf, 0.6 Å deep: 536.22", "O bonded to 3 Hf, 1.3 Å deep: 534.75", "O bonded to 3 Hf, 1.2 Å deep: 535.15", "Hf bonded to 6 O, 1.9 Å deep: 21.52", "O bonded to 4 Hf, 2.8 Å deep: 535.51", "O bonded to 3 Hf, 2.0 Å deep: 534.75", "O bonded to 3 Hf, 1.7 Å deep: 535.11", "O bonded to 3 Hf, 3.2 Å deep: 535.19"], "structure": {"about": "In Å, with z along the outward normal. The atoms with lines are numbered, and the rest of the species and the slab's nearest atoms follow.", "cell_ang": [[11.87, 0.0, 0.0], [-4.945, 11.033, 0.0], [0.0, 0.0, 24.0]], "atoms": ["Al1 0.00 0.00 0.00", "C2 0.99 -1.83 0.13", "C3 -0.52 0.00 1.93", "Hf4 1.21 2.04 -2.15", "O5 0.23 0.07 -1.92", "O6 -1.80 0.06 -0.57", "C 0.84 2.01 0.24", "H 1.43 1.54 1.04", "H -0.01 2.51 0.70", "H 1.52 2.84 -0.04", "H -1.08 0.89 2.24", "H 0.34 -0.07 2.62", "H -1.15 -0.87 2.17", "H 1.61 -2.59 -0.37", "H 1.76 -1.37 0.77", "H 0.34 -2.40 0.80", "H -2.45 0.29 0.09", "O 2.46 3.59 -2.56", "O 2.17 1.03 -3.72", "Hf -1.82 0.47 -2.66", "O -0.57 2.05 -3.40", "O 3.01 1.19 -1.29", "H -2.81 -1.86 -0.80", "Hf 0.70 -2.01 -2.41", "O 0.11 3.93 -1.81", "H 3.50 1.90 -0.81", "O 3.56 -3.88 -0.64", "O 1.81 -3.81 -2.58", "O 2.73 -1.42 -2.38", "O -1.36 -1.52 -3.21", "O -3.77 -0.09 -2.49", "O -0.56 -3.60 -1.78", "O 4.20 3.56 -0.59", "H 4.34 -3.92 -0.09", "O -2.89 2.29 -2.37", "H 2.76 -5.41 -0.85", "O -3.38 -2.51 -1.23", "Hf 3.80 -3.25 -2.56", "Hf 3.93 0.18 -2.86", "Hf 1.36 5.42 -2.56"]}, "run_times": ["the ground state of a slab in VASP, in PBEsol and then r²SCAN and then HSE06, with its answer to a field (139 atoms): 3,131 s on 16 vCPUs (AMD EPYC).", "a core hole of a slab in VASP, in PBEsol and then r²SCAN and then HSE06, 6 runs (139 atoms): 2,044 to 3,245 s each on 16 vCPUs (AMD EPYC)."]}